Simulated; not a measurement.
{"formula": "Ba2MgCu3Sn4", "space_group": "P-4m2", "property": "orbital make-up of the electronic states", "method": {"name": "r²SCAN, with Löwdin's projections of the states", "program": "our DFT code", "known_error": "In our tests on 61 crystals, our DFT code and VASP agreed within 0.05 eV on a centre and 1 point on a share nine times in ten, but another choice of orbitals often changes a share by 10 to 60% of itself, and typically moves a centre by 0.1 eV, or by 0.3 for an early metal's d and 0.7 for a metal's p."}, "notes": ["Our DFT code projects the states on free atoms' orbitals, made orthogonal by Löwdin's method, and our own script averages over energy, so counts and shares are approximate.", "A shell's centre is the mean energy of the middle 80% of its filled states, over all its element's atoms, and its marks are the means around their 10% and 90% points. Its count includes its share of the bonds, so a formally empty shell has one too.", "Energies are from the Fermi level, and states are counted down to −12 eV, or −17 for Ba 5p, Sn 5s and Sn 5p. A shell may have gaps between its marks, so its centre is a mean and needn't be a level. Weight in a distant band can pull a mark far out, and the centre too.", "Densities of states are of both spins, and are converged to about 5%, except beside narrow peaks and in dips. Those at the Fermi level are averaged over about 0.1 eV, so beside a steep edge they take in its tail.", "The rest of the states lies in shells that aren't named, such as most elements' outer s, or in no orbital, as between the atoms. Most metals' empty p shells aren't projected on, so their neighbours' counts and shares take in part of that weight.", "The empty d shell of Ba is projected on for the shares, and not for the counts.", "The d shell of Ba is wide enough to take in part of the neighbours' states, so its weight at the Fermi level can be too high.", "These states are calculated without spin–orbit coupling, which would split Ba 5p and Sn 5p."], "structure": {"cell": {"a": 4.662, "c": 11.375}, "sites": [["Ba", "2g", 0, 0.5, 0.253], ["Mg", "1a", 0, 0, 0], ["Cu", "1b", 0.5, 0.5, 0], ["Cu", "2g", 0, 0.5, 0.6247], ["Sn", "1c", 0.5, 0.5, 0.5], ["Sn", "1d", 0, 0, 0.5], ["Sn", "2g", 0, 0.5, 0.8608]], "relaxed_in": "r²SCAN", "starting_structure": "a calculated one from the Alexandria database"}, "values": {"filled_shells": {"Ba 5p": {"electrons_per_atom": 6.0, "centre_eV": -13.4, "lower_mark_eV": -13.5, "upper_mark_eV": -12.7}, "Cu 3d": {"electrons_per_atom": 9.8, "centre_eV": -2.86, "lower_mark_eV": -3.5, "upper_mark_eV": -2.1}, "Sn 5s": {"electrons_per_atom": 1.6, "centre_eV": -7.1, "lower_mark_eV": -9.0, "upper_mark_eV": -2.7}, "Sn 5p": {"electrons_per_atom": 3.5, "centre_eV": -2.14, "lower_mark_eV": -5.4, "upper_mark_eV": -0.4}}, "states_at_the_fermi_level_per_eV_per_atom": 0.43, "mean_states_per_eV_per_atom_in_ranges_from_the_fermi_level": {"−1.5 to 0 eV": 0.59, "−0.3 to 0 eV": 0.44, "0 to 0.3 eV": 0.42, "0 to 1.5 eV": 0.26}, "shares_at_the_fermi_level_percent": {"Sn 5p": 58, "Ba 5d": 20, "Cu 3d": 10, "Sn 5s": 4, "the rest": 8}, "states_at_the_fermi_level_per_eV_per_atom_of_its_element": {"Ba 5d": 0.43, "Cu 3d": 0.15, "Sn 5s": 0.046, "Sn 5p": 0.63}}, "ground_state": {"method": "r²SCAN", "program": "our DFT code", "energy_above_hull_meV_per_atom": 69, "magnetic_order": "none"}, "notes_on_the_results": {"notes": ["Within 1.5 eV of the Fermi level the density of states, per eV and atom and averaged over about 0.1 eV, is highest (0.80) at −0.95 eV. Within 1.5 eV of the Fermi level it is lowest (0.14) at +1.30 eV."]}, "run_times": {"this_property": ["Our DFT code, r²SCAN single point with density of states, 2 runs (10 atoms, 192 k-points, 1,176-point k-mesh for the density of states): 33 to 36 s each on 16 vCPUs (AMD EPYC).", "Of these, the runs added for the analysis of the shells (methods run: r²SCAN) used 8.8 vCPU-minutes.", "Of these, the runs added for the analysis of the Fermi level (methods run: r²SCAN) used 9.6 vCPU-minutes.", "A calculation may also rest on runs that weren't added for it."]}}